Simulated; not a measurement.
{"material": "amorphous Nb₀.₇Zr₀.₃O₂.₃₅ on GaN", "family": "amorphous insulators on GaN and silicon carbide", "design": {"channel": "GaN", "host": "Nb", "guest": "Zr", "share": 0.3, "nitrogen": 0}, "what": "one periodic stack of amorphous Nb₀.₇Zr₀.₃O₂.₃₅ and GaN(0001), with two interfaces", "formula": "Ga120Nb22Zr9H18N120O82", "method": "Quenched from the melt with the learned potential PET-MAD, and partly relaxed in r²SCAN with the channel's inner planes held. The barriers use this stack's line-up, HSE06 edges for the channel, and dielectric-dependent PBE0 edges for the vibrating glass. The channel is two mirrored halves, whose backs are capped with hydrogen and face each other across a gap.", "check_against_measurements": {"summary": "Barriers for holes were compared with 18 photoemission values from three groups, mostly of simple oxides on GaN. A change of insulator within one group's values was 0.63 eV off, against 1.03 eV for predicting no change, but among the metal oxides alone it was hardly better than predicting no change. Barriers for electrons failed the same check (1.6 eV off, no better than no change), and oxynitrides, the interface's own dipole and the other properties are unchecked.", "properties": {"barrier for holes": {"bar": "missed, with an error in a change of 0.63 eV, where 0.5 was allowed and predicting no change gives 1.03", "least_change_taken_as_resolved": "0.65 eV"}}, "failed": {"barrier for electrons": "an error in a change of 1.63 eV, against a bar of 0.50 and 1.60 for predicting no change"}}, "known_limit": "Against 12 measured cases on GaN and SiC, ten of this method's conduction edges were within about 0.8 eV, as often high as low. MgO's was about 3 eV too low, and that of an oxide of Al and Ti 1.5 eV too high. So a change in the barrier for electrons between insulators was no better than predicting none.", "caveats": ["By our own rule, a cell is partly crystallised if its cations' strongest Bragg peak is over half a perfect crystal's. Glassy ones have 0.15 to 0.4 of it, and some lie between.", "The hybrid's gaps of these glasses can miss those of real films by about 2 eV either way. Silica's is 9.9 eV against a measured 8.9 (Afanas'ev and Stesmans, 2000), and MgO's barriers on GaN are 2.3 eV for holes and 0.1 for electrons, against a measured 1.2 and 2.8 (Supardan and colleagues, 2019)."], "quench_ps": 13.8, "partly_crystallised": false, "strongest_bragg_peak_of_the_cations": 0.226, "barriers_ev": {"electrons": 0.868, "holes": 1.295}, "r2scan_gap_at_one_k_point_ev": 2.427, "largest_force_left_ev_angstrom": 0.274, "structure_from_learned_potential": {"lattice_angstrom": [[9.567, 5.524, 0.0], [-9.567, 5.524, 0.0], [0.0, 0.0, 46.256]], "sites_fractional": [["Ga", 0.9919, 0.5008, 0.6047], ["Ga", 0.1606, 0.8327, 0.6054], ["Ga", 0.9841, 0.9932, 0.6088], ["Ga", 0.1626, 0.3341, 0.5995], ["Ga", 0.3268, 0.6711, 0.6052], ["Ga", 0.3251, 0.1613, 0.6094], ["Ga", 0.492, 0.4984, 0.6076], ["Ga", 0.6572, 0.8283, 0.6092], ["Ga", 0.4969, 1.0, 0.6094], ["Ga", 0.6529, 0.3313, 0.6068], ["Ga", 0.8237, 0.6618, 0.6059], ["Ga", 0.8259, 0.1704, 0.6064], ["N", 0.1594, 0.6667, 0.5911], ["N", 0.3305, 0.9997, 0.5936], ["N", 0.1565, 0.1612, 0.595], ["N", 0.3267, 0.5028, 0.5918], ["N", 0.4972, 0.8357, 0.5933], ["N", 0.4844, 0.3294, 0.5926], ["N", 0.6579, 0.6642, 0.5925], ["N", 0.823, 0.0002, 0.594], ["N", 0.6583, 0.1672, 0.5929], ["N", 0.8222, 0.4948, 0.5924], ["N", 0.9923, 0.8323, 0.593], ["N", 0.9964, 0.3351, 0.5916], ["Ga", 0.1663, 0.667, 0.5498], ["Ga", 0.3343, 0.0004, 0.5512], ["Ga", 0.1659, 0.1637, 0.5506], ["Ga", 0.3347, 0.5021, 0.5496], ["Ga", 0.501, 0.8349, 0.5511], ["Ga", 0.4978, 0.3329, 0.5509], ["Ga", 0.6653, 0.6667, 0.5508], ["Ga", 0.8314, 0.9994, 0.5514], ["Ga", 0.6647, 0.1665, 0.5509], ["Ga", 0.831, 0.4992, 0.5503], ["Ga", 0.9989, 0.833, 0.5507], ["Ga", 0.9982, 0.3336, 0.5493], ["N", 0.0, 0.5, 0.5366], ["N", 0.1667, 0.8333, 0.5366], ["N", 0.0, 0.0, 0.5366], ["N", 0.1667, 0.3333, 0.5366], ["N", 0.3333, 0.6667, 0.5366], ["N", 0.3333, 0.1667, 0.5366], ["N", 0.5, 0.5, 0.5366], ["N", 0.6667, 0.8333, 0.5366], ["N", 0.5, 0.0, 0.5366], ["N", 0.6667, 0.3333, 0.5366], ["N", 0.8333, 0.6667, 0.5366], ["N", 0.8333, 0.1667, 0.5366], ["Ga", 0.0, 0.5, 0.4943], ["Ga", 0.1667, 0.8333, 0.4943], ["Ga", 0.0, 0.0, 0.4943], ["Ga", 0.1667, 0.3333, 0.4943], ["Ga", 0.3333, 0.6667, 0.4943], ["Ga", 0.3333, 0.1667, 0.4943], ["Ga", 0.5, 0.5, 0.4943], ["Ga", 0.6667, 0.8333, 0.4943], ["Ga", 0.5, 0.0, 0.4943], ["Ga", 0.6667, 0.3333, 0.4943], ["Ga", 0.8333, 0.6667, 0.4943], ["Ga", 0.8333, 0.1667, 0.4943], ["N", 0.1667, 0.6667, 0.4804], ["N", 0.3333, 1.0, 0.4804], ["N", 0.1667, 0.1667, 0.4804], ["N", 0.3333, 0.5, 0.4804], ["N", 0.5, 0.8333, 0.4804], ["N", 0.5, 0.3333, 0.4804], ["N", 0.6667, 0.6667, 0.4804], ["N", 0.8333, 1.0, 0.4804], ["N", 0.6667, 0.1667, 0.4804], ["N", 0.8333, 0.5, 0.4804], ["N", 0.0, 0.8333, 0.4804], ["N", 1.0, 0.3333, 0.4804], ["Ga", 0.1667, 0.6667, 0.4381], ["Ga", 0.3333, 1.0, 0.4381], ["Ga", 0.1667, 0.1667, 0.4381], ["Ga", 0.3333, 0.5, 0.4381], ["Ga", 0.5, 0.8333, 0.4381], ["Ga", 0.5, 0.3333, 0.4381], ["Ga", 0.6667, 0.6667, 0.4381], ["Ga", 0.8333, 1.0, 0.4381], ["Ga", 0.6667, 0.1667, 0.4381], ["Ga", 0.8333, 0.5, 0.4381], ["Ga", 0.0, 0.8333, 0.4381], ["Ga", 1.0, 0.3333, 0.4381], ["N", 0.0, 0.5, 0.4243], ["N", 0.1667, 0.8333, 0.4243], ["N", 0.0, 0.0, 0.4243], ["N", 0.1667, 0.3333, 0.4243], ["N", 0.3333, 0.6667, 0.4243], ["N", 0.3333, 0.1667, 0.4243], ["N", 0.5, 0.5, 0.4243], ["N", 0.6667, 0.8333, 0.4243], ["N", 0.5, 0.0, 0.4243], ["N", 0.6667, 0.3333, 0.4243], ["N", 0.8333, 0.6667, 0.4243], ["N", 0.8333, 0.1667, 0.4243], ["Ga", 0.0, 0.5, 0.382], ["Ga", 0.1667, 0.8333, 0.382], ["Ga", 0.0, 0.0, 0.382], ["Ga", 0.1667, 0.3333, 0.382], ["Ga", 0.3333, 0.6667, 0.382], ["Ga", 0.3333, 0.1667, 0.382], ["Ga", 0.5, 0.5, 0.382], ["Ga", 0.6667, 0.8333, 0.382], ["Ga", 0.5, 0.0, 0.382], ["Ga", 0.6667, 0.3333, 0.382], ["Ga", 0.8333, 0.6667, 0.382], ["Ga", 0.8333, 0.1667, 0.382], ["N", 0.1667, 0.6667, 0.3681], ["N", 0.3333, 1.0, 0.3681], ["N", 0.1667, 0.1667, 0.3681], ["N", 0.3333, 0.5, 0.3681], ["N", 0.5, 0.8333, 0.3681], ["N", 0.5, 0.3333, 0.3681], ["N", 0.6667, 0.6667, 0.3681], ["N", 0.8333, 1.0, 0.3681], ["N", 0.6667, 0.1667, 0.3681], ["N", 0.8333, 0.5, 0.3681], ["N", 0.0, 0.8333, 0.3681], ["N", 1.0, 0.3333, 0.3681], ["H", 0.3333, 1.0, 0.3461], ["H", 0.1667, 0.1667, 0.3461], ["H", 0.3333, 0.5, 0.3461], ["H", 0.5, 0.8333, 0.3461], ["H", 0.6667, 0.6667, 0.3461], ["H", 0.6667, 0.1667, 0.3461], ["H", 0.8333, 0.5, 0.3461], ["H", 0.0, 0.8333, 0.3461], ["H", 1.0, 0.3333, 0.3461], ["Ga", 0.0029, 0.5047, 0.0014], ["Ga", 0.1686, 0.8354, 0.9999], ["Ga", 0.0038, 0.0029, 0.9991], ["Ga", 0.1693, 0.3351, 0.9976], ["Ga", 0.3356, 0.6751, 0.9996], ["Ga", 0.3393, 0.1676, 0.0024], ["Ga", 0.5026, 0.5034, 0.0001], ["Ga", 0.6704, 0.8344, 0.0009], ["Ga", 0.5112, 0.006, 0.9986], ["Ga", 0.6753, 0.3379, 0.9997], ["Ga", 0.8344, 0.6661, 0.0019], ["Ga", 0.8435, 0.173, 0.0009], ["N", 0.1701, 0.6721, 0.0148], ["N", 0.3398, 0.0003, 0.0134], ["N", 0.1707, 0.1695, 0.0135], ["N", 0.3349, 0.5043, 0.0118], ["N", 0.5053, 0.8372, 0.0137], ["N", 0.5065, 0.3385, 0.0137], ["N", 0.6671, 0.666, 0.015], ["N", 0.8378, 0.0025, 0.0135], ["N", 0.6754, 0.1715, 0.0144], ["N", 0.836, 0.5028, 0.0156], ["N", 0.0018, 0.8362, 0.0134], ["N", 0.009, 0.3395, 0.014], ["Ga", 0.1672, 0.6675, 0.0563], ["Ga", 0.3346, 0.9994, 0.0558], ["Ga", 0.1667, 0.1673, 0.0558], ["Ga", 0.333, 0.5005, 0.0552], ["Ga", 0.5006, 0.8341, 0.0558], ["Ga", 0.502, 0.3348, 0.0561], ["Ga", 0.6665, 0.6662, 0.0566], ["Ga", 0.834, 0.0003, 0.0559], ["Ga", 0.6677, 0.1672, 0.056], ["Ga", 0.8333, 0.4998, 0.0567], ["Ga", 0.0005, 0.834, 0.0559], ["Ga", 0.0016, 0.3343, 0.0561], ["N", 0.0, 0.5, 0.07], ["N", 0.1667, 0.8333, 0.07], ["N", 0.0, 0.0, 0.07], ["N", 0.1667, 0.3333, 0.07], ["N", 0.3333, 0.6667, 0.07], ["N", 0.3333, 0.1667, 0.07], ["N", 0.5, 0.5, 0.07], ["N", 0.6667, 0.8333, 0.07], ["N", 0.5, 0.0, 0.07], ["N", 0.6667, 0.3333, 0.07], ["N", 0.8333, 0.6667, 0.07], ["N", 0.8333, 0.1667, 0.07], ["Ga", 0.0, 0.5, 0.1123], ["Ga", 0.1667, 0.8333, 0.1123], ["Ga", 0.0, 0.0, 0.1123], ["Ga", 0.1667, 0.3333, 0.1123], ["Ga", 0.3333, 0.6667, 0.1123], ["Ga", 0.3333, 0.1667, 0.1123], ["Ga", 0.5, 0.5, 0.1123], ["Ga", 0.6667, 0.8333, 0.1123], ["Ga", 0.5, 0.0, 0.1123], ["Ga", 0.6667, 0.3333, 0.1123], ["Ga", 0.8333, 0.6667, 0.1123], ["Ga", 0.8333, 0.1667, 0.1123], ["N", 0.1667, 0.6667, 0.1261], ["N", 0.3333, 1.0, 0.1261], ["N", 0.1667, 0.1667, 0.1261], ["N", 0.3333, 0.5, 0.1261], ["N", 0.5, 0.8333, 0.1261], ["N", 0.5, 0.3333, 0.1261], ["N", 0.6667, 0.6667, 0.1261], ["N", 0.8333, 1.0, 0.1261], ["N", 0.6667, 0.1667, 0.1261], ["N", 0.8333, 0.5, 0.1261], ["N", 0.0, 0.8333, 0.1261], ["N", 1.0, 0.3333, 0.1261], ["Ga", 0.1667, 0.6667, 0.1684], ["Ga", 0.3333, 1.0, 0.1684], ["Ga", 0.1667, 0.1667, 0.1684], ["Ga", 0.3333, 0.5, 0.1684], ["Ga", 0.5, 0.8333, 0.1684], ["Ga", 0.5, 0.3333, 0.1684], ["Ga", 0.6667, 0.6667, 0.1684], ["Ga", 0.8333, 1.0, 0.1684], ["Ga", 0.6667, 0.1667, 0.1684], ["Ga", 0.8333, 0.5, 0.1684], ["Ga", 0.0, 0.8333, 0.1684], ["Ga", 1.0, 0.3333, 0.1684], ["N", 0.0, 0.5, 0.1823], ["N", 0.1667, 0.8333, 0.1823], ["N", 0.0, 0.0, 0.1823], ["N", 0.1667, 0.3333, 0.1823], ["N", 0.3333, 0.6667, 0.1823], ["N", 0.3333, 0.1667, 0.1823], ["N", 0.5, 0.5, 0.1823], ["N", 0.6667, 0.8333, 0.1823], ["N", 0.5, 0.0, 0.1823], ["N", 0.6667, 0.3333, 0.1823], ["N", 0.8333, 0.6667, 0.1823], ["N", 0.8333, 0.1667, 0.1823], ["Ga", 0.0, 0.5, 0.2246], ["Ga", 0.1667, 0.8333, 0.2246], ["Ga", 0.0, 0.0, 0.2246], ["Ga", 0.1667, 0.3333, 0.2246], ["Ga", 0.3333, 0.6667, 0.2246], ["Ga", 0.3333, 0.1667, 0.2246], ["Ga", 0.5, 0.5, 0.2246], ["Ga", 0.6667, 0.8333, 0.2246], ["Ga", 0.5, 0.0, 0.2246], ["Ga", 0.6667, 0.3333, 0.2246], ["Ga", 0.8333, 0.6667, 0.2246], ["Ga", 0.8333, 0.1667, 0.2246], ["N", 0.1667, 0.6667, 0.2384], ["N", 0.3333, 1.0, 0.2384], ["N", 0.1667, 0.1667, 0.2384], ["N", 0.3333, 0.5, 0.2384], ["N", 0.5, 0.8333, 0.2384], ["N", 0.5, 0.3333, 0.2384], ["N", 0.6667, 0.6667, 0.2384], ["N", 0.8333, 1.0, 0.2384], ["N", 0.6667, 0.1667, 0.2384], ["N", 0.8333, 0.5, 0.2384], ["N", 0.0, 0.8333, 0.2384], ["N", 1.0, 0.3333, 0.2384], ["H", 0.3333, 1.0, 0.2605], ["H", 0.1667, 0.1667, 0.2605], ["H", 0.3333, 0.5, 0.2605], ["H", 0.5, 0.8333, 0.2605], ["H", 0.6667, 0.6667, 0.2605], ["H", 0.6667, 0.1667, 0.2605], ["H", 0.8333, 0.5, 0.2605], ["H", 0.0, 0.8333, 0.2605], ["H", 1.0, 0.3333, 0.2605], ["O", 0.8099, 0.6462, 0.9617], ["Nb", 0.1766, 0.4915, 0.7872], ["Nb", 0.5452, 0.9992, 0.6896], ["O", 0.327, 0.7213, 0.9615], ["O", 0.5555, 0.0323, 0.736], ["O", 0.4411, 0.3355, 0.7009], ["Nb", 0.0007, 0.1653, 0.9302], ["O", 0.0096, 0.4855, 0.6975], ["O", 0.997, 0.5401, 0.6435], ["O", 0.8115, 0.8343, 0.8529], ["O", 0.7121, 0.5426, 0.9121], ["O", 0.1372, 0.1034, 0.8117], ["O", 0.6759, 0.7944, 0.9626], ["Nb", 0.4784, 0.2359, 0.6748], ["O", 0.2847, 0.655, 0.8079], ["O", 0.5154, 0.3603, 0.8025], ["O", 0.1632, 0.8274, 0.6452], ["O", 0.4975, 0.5033, 0.9566], ["Nb", 0.6694, 0.656, 0.9384], ["O", 0.56, 0.0379, 0.9605], ["O", 0.5727, 0.5401, 0.7484], ["Zr", 0.9722, 0.1141, 0.7986], ["O", 0.3231, 0.7028, 0.6443], ["Nb", 0.0763, 0.3232, 0.8583], ["O", 0.5822, 0.2004, 0.8504], ["O", 0.3782, 0.0417, 0.6937], ["O", 0.3465, 0.1912, 0.7565], ["O", 0.7121, 0.3441, 0.9611], ["O", 0.0004, 0.517, 0.7984], ["Zr", 0.6531, 0.372, 0.884], ["O", 0.1288, 0.0556, 0.703], ["O", 0.5266, 0.4326, 0.8566], ["Nb", 0.1701, 0.9347, 0.6809], ["O", 0.4729, 0.8128, 0.6944], ["O", 0.9764, 0.7984, 0.6865], ["O", 0.2545, 0.9522, 0.9106], ["O", 0.1858, 0.1586, 0.9188], ["O", 0.571, 0.6448, 0.8182], ["O", 0.5949, 0.8197, 0.7531], ["Nb", 0.2738, 0.7939, 0.9309], ["O", 0.3552, 0.5186, 0.7152], ["O", 0.2219, 0.5154, 0.6757], ["Nb", 0.1494, 0.434, 0.7141], ["O", 0.5749, 0.1592, 0.9032], ["O", 0.8851, 0.6957, 0.8174], ["O", 0.1969, 0.8492, 0.7825], ["O", 0.1783, 0.3166, 0.9572], ["O", 0.37, 0.0652, 0.8083], ["O", 0.7379, 0.0719, 0.6926], ["Nb", 0.3476, 0.3012, 0.9376], ["O", 0.4634, 0.33, 0.9083], ["Zr", 0.7105, 0.1903, 0.9377], ["Zr", 0.3827, 0.3753, 0.7416], ["Zr", 0.8414, 0.284, 0.6817], ["O", 0.6434, 0.7963, 0.6487], ["O", 0.1478, 0.5274, 0.7494], ["O", 0.056, 0.3211, 0.8065], ["O", 0.6408, 0.2373, 0.6925], ["O", 0.1256, 0.6504, 0.9144], ["O", 0.9999, 0.5329, 0.9635], ["O", 0.9973, 0.2517, 0.6995], ["O", 0.1909, 0.7812, 0.6968], ["O", 0.8326, 0.8883, 0.7141], ["Nb", 0.8129, 0.7937, 0.6698], ["O", 0.9376, 0.9562, 0.6477], ["O", 0.9474, 0.141, 0.8485], ["O", 0.8172, 0.3767, 0.9089], ["Zr", 0.4532, 0.6321, 0.6737], ["Nb", 0.1496, 0.6452, 0.6674], ["O", 0.1619, 0.293, 0.7386], ["Nb", 0.5473, 0.2119, 0.8116], ["Nb", 0.6398, 0.011, 0.7665], ["O", 0.4459, 0.4995, 0.6451], ["O", 0.887, 0.1948, 0.961], ["Nb", 0.9676, 0.583, 0.8316], ["O", 0.9651, 0.7684, 0.9163], ["O", 0.3696, 0.1878, 0.9627], ["Nb", 0.097, 0.941, 0.9273], ["O", 0.0137, 0.0147, 0.9588], ["O", 0.1669, 0.8581, 0.9595], ["O", 0.8151, 0.0956, 0.9125], ["O", 0.7858, 0.9427, 0.8055], ["O", 0.4922, 0.9137, 0.7957], ["O", 0.5989, 0.3361, 0.6444], ["O", 0.6555, 0.973, 0.8655], ["Zr", 0.9071, 0.5578, 0.931], ["O", 0.3049, 0.1293, 0.6497], ["O", 0.5242, 0.0207, 0.6491], ["Zr", 0.2033, 0.0385, 0.7787], ["Nb", 0.7642, 0.7637, 0.8112], ["O", 0.6687, 0.1868, 0.7886], ["Nb", 0.5125, 0.0001, 0.8779], ["Zr", 0.9814, 0.0848, 0.7237], ["O", 0.2696, 0.4046, 0.8458], ["Nb", 0.6791, 0.7283, 0.7378], ["O", 0.0248, 0.4539, 0.8543], ["O", 0.0276, 0.0295, 0.7625], ["O", 0.4354, 0.8576, 0.9059], ["O", 0.841, 0.1053, 0.7592], ["O", 0.7959, 0.6566, 0.6451], ["O", 0.7954, 0.7547, 0.7702], ["Nb", 0.4421, 0.4551, 0.8259], ["O", 0.798, 0.4799, 0.854], ["O", 0.6767, 0.7731, 0.9058], ["O", 0.1379, 0.741, 0.8386], ["O", 0.6395, 0.6671, 0.6955], ["Nb", 0.7905, 0.9288, 0.8829], ["O", 0.0749, 0.3038, 0.8997], ["O", 0.9629, 0.9953, 0.9042], ["Nb", 0.3074, 0.8401, 0.8115], ["O", 0.3253, 0.4468, 0.7852], ["O", 0.8494, 0.2419, 0.6426], ["O", 0.3806, 0.923, 0.8499]]}, "structure_after_r2scan": {"lattice_angstrom": [[9.567, 5.524, 0.0], [-9.567, 5.524, 0.0], [0.0, 0.0, 46.256]], "sites_fractional": [["Ga", 0.9943, 0.4991, 0.6051], ["Ga", 0.163, 0.8309, 0.6051], ["Ga", 0.9862, 0.9912, 0.6087], ["Ga", 0.1646, 0.3329, 0.6], ["Ga", 0.329, 0.6698, 0.6053], ["Ga", 0.3285, 0.1598, 0.6094], ["Ga", 0.4943, 0.4968, 0.6073], ["Ga", 0.6599, 0.8259, 0.6094], ["Ga", 0.5005, 0.9984, 0.6093], ["Ga", 0.6558, 0.3299, 0.6067], ["Ga", 0.826, 0.6604, 0.6056], ["Ga", 0.8278, 0.1688, 0.6062], ["N", 0.1614, 0.665, 0.5912], ["N", 0.3334, 0.9983, 0.5936], ["N", 0.1592, 0.16, 0.5952], ["N", 0.3289, 0.5016, 0.5919], ["N", 0.4999, 0.8339, 0.5933], ["N", 0.4871, 0.328, 0.5926], ["N", 0.6603, 0.6626, 0.5924], ["N", 0.825, 0.9984, 0.5941], ["N", 0.6605, 0.166, 0.5927], ["N", 0.8252, 0.4936, 0.5924], ["N", 0.9947, 0.831, 0.5929], ["N", 0.9985, 0.3339, 0.5916], ["Ga", 0.1664, 0.6668, 0.5498], ["Ga", 0.3348, 0.0003, 0.5513], ["Ga", 0.1662, 0.1637, 0.5508], ["Ga", 0.3347, 0.5019, 0.5497], ["Ga", 0.5014, 0.8348, 0.5512], ["Ga", 0.4981, 0.3327, 0.5509], ["Ga", 0.6656, 0.6666, 0.5508], ["Ga", 0.8315, 0.9991, 0.5515], ["Ga", 0.6649, 0.1663, 0.5509], ["Ga", 0.8316, 0.499, 0.5504], ["Ga", 0.9992, 0.8329, 0.5507], ["Ga", 0.9987, 0.3336, 0.5494], ["N", 0.0, 0.5, 0.5366], ["N", 0.1667, 0.8333, 0.5366], ["N", 0.0, 0.0, 0.5366], ["N", 0.1667, 0.3333, 0.5366], ["N", 0.3333, 0.6667, 0.5366], ["N", 0.3333, 0.1667, 0.5366], ["N", 0.5, 0.5, 0.5366], ["N", 0.6667, 0.8333, 0.5366], ["N", 0.5, 0.0, 0.5366], ["N", 0.6667, 0.3333, 0.5366], ["N", 0.8333, 0.6667, 0.5366], ["N", 0.8333, 0.1667, 0.5366], ["Ga", 0.0, 0.5, 0.4943], ["Ga", 0.1667, 0.8333, 0.4943], ["Ga", 0.0, 0.0, 0.4943], ["Ga", 0.1667, 0.3333, 0.4943], ["Ga", 0.3333, 0.6667, 0.4943], ["Ga", 0.3333, 0.1667, 0.4943], ["Ga", 0.5, 0.5, 0.4943], ["Ga", 0.6667, 0.8333, 0.4943], ["Ga", 0.5, 0.0, 0.4943], ["Ga", 0.6667, 0.3333, 0.4943], ["Ga", 0.8333, 0.6667, 0.4943], ["Ga", 0.8333, 0.1667, 0.4943], ["N", 0.1667, 0.6667, 0.4804], ["N", 0.3333, 1.0, 0.4804], ["N", 0.1667, 0.1667, 0.4804], ["N", 0.3333, 0.5, 0.4804], ["N", 0.5, 0.8333, 0.4804], ["N", 0.5, 0.3333, 0.4804], ["N", 0.6667, 0.6667, 0.4804], ["N", 0.8333, 1.0, 0.4804], ["N", 0.6667, 0.1667, 0.4804], ["N", 0.8333, 0.5, 0.4804], ["N", 0.0, 0.8333, 0.4804], ["N", 1.0, 0.3333, 0.4804], ["Ga", 0.1667, 0.6667, 0.4381], ["Ga", 0.3333, 1.0, 0.4381], ["Ga", 0.1667, 0.1667, 0.4381], ["Ga", 0.3333, 0.5, 0.4381], ["Ga", 0.5, 0.8333, 0.4381], ["Ga", 0.5, 0.3333, 0.4381], ["Ga", 0.6667, 0.6667, 0.4381], ["Ga", 0.8333, 1.0, 0.4381], ["Ga", 0.6667, 0.1667, 0.4381], ["Ga", 0.8333, 0.5, 0.4381], ["Ga", 0.0, 0.8333, 0.4381], ["Ga", 1.0, 0.3333, 0.4381], ["N", 0.0, 0.5, 0.4243], ["N", 0.1667, 0.8333, 0.4243], ["N", 0.0, 0.0, 0.4243], ["N", 0.1667, 0.3333, 0.4243], ["N", 0.3333, 0.6667, 0.4243], ["N", 0.3333, 0.1667, 0.4243], ["N", 0.5, 0.5, 0.4243], ["N", 0.6667, 0.8333, 0.4243], ["N", 0.5, 0.0, 0.4243], ["N", 0.6667, 0.3333, 0.4243], ["N", 0.8333, 0.6667, 0.4243], ["N", 0.8333, 0.1667, 0.4243], ["Ga", 0.0, 0.5, 0.382], ["Ga", 0.1667, 0.8333, 0.382], ["Ga", 0.0, 0.0, 0.382], ["Ga", 0.1667, 0.3333, 0.382], ["Ga", 0.3333, 0.6667, 0.382], ["Ga", 0.3333, 0.1667, 0.382], ["Ga", 0.5, 0.5, 0.382], ["Ga", 0.6667, 0.8333, 0.382], ["Ga", 0.5, 0.0, 0.382], ["Ga", 0.6667, 0.3333, 0.382], ["Ga", 0.8333, 0.6667, 0.382], ["Ga", 0.8333, 0.1667, 0.382], ["N", 0.1667, 0.6667, 0.3681], ["N", 0.3333, 1.0, 0.3681], ["N", 0.1667, 0.1667, 0.3681], ["N", 0.3333, 0.5, 0.3681], ["N", 0.5, 0.8333, 0.3681], ["N", 0.5, 0.3333, 0.3681], ["N", 0.6667, 0.6667, 0.3681], ["N", 0.8333, 1.0, 0.3681], ["N", 0.6667, 0.1667, 0.3681], ["N", 0.8333, 0.5, 0.3681], ["N", 0.0, 0.8333, 0.3681], ["N", 1.0, 0.3333, 0.3681], ["H", 0.3333, 1.0, 0.3461], ["H", 0.1667, 0.1667, 0.3461], ["H", 0.3333, 0.5, 0.3461], ["H", 0.5, 0.8333, 0.3461], ["H", 0.6667, 0.6667, 0.3461], ["H", 0.6667, 0.1667, 0.3461], ["H", 0.8333, 0.5, 0.3461], ["H", 0.0, 0.8333, 0.3461], ["H", 1.0, 0.3333, 0.3461], ["Ga", 0.0041, 0.5042, 0.0018], ["Ga", 0.1701, 0.8346, 0.9999], ["Ga", 0.0045, 0.0016, 0.9994], ["Ga", 0.1706, 0.334, 0.9977], ["Ga", 0.3355, 0.6723, 0.9996], ["Ga", 0.341, 0.1676, 0.0025], ["Ga", 0.5045, 0.5031, 0.999], ["Ga", 0.6701, 0.8328, 0.0001], ["Ga", 0.5121, 0.0049, 0.9987], ["Ga", 0.6773, 0.3369, 0.9992], ["Ga", 0.8345, 0.6649, 0.0018], ["Ga", 0.8444, 0.1716, 0.001], ["N", 0.1716, 0.672, 0.0148], ["N", 0.3407, 0.9999, 0.0134], ["N", 0.1716, 0.1683, 0.0136], ["N", 0.3366, 0.5027, 0.0118], ["N", 0.5053, 0.8353, 0.0134], ["N", 0.5087, 0.3389, 0.0134], ["N", 0.6677, 0.6653, 0.0146], ["N", 0.8378, 0.0004, 0.0133], ["N", 0.6765, 0.1709, 0.0143], ["N", 0.8367, 0.5021, 0.0155], ["N", 0.0029, 0.8348, 0.0132], ["N", 0.01, 0.3385, 0.014], ["Ga", 0.1674, 0.6676, 0.0564], ["Ga", 0.3347, 0.9993, 0.0559], ["Ga", 0.1668, 0.1672, 0.0559], ["Ga", 0.3335, 0.5002, 0.0551], ["Ga", 0.5007, 0.8339, 0.0556], ["Ga", 0.5025, 0.3353, 0.0558], ["Ga", 0.6663, 0.6661, 0.0564], ["Ga", 0.8336, 0.9998, 0.0559], ["Ga", 0.6678, 0.1674, 0.056], ["Ga", 0.8332, 0.4997, 0.0567], ["Ga", 0.0005, 0.8336, 0.0559], ["Ga", 0.0018, 0.3342, 0.0561], ["N", 0.0, 0.5, 0.07], ["N", 0.1667, 0.8333, 0.07], ["N", 0.0, 0.0, 0.07], ["N", 0.1667, 0.3333, 0.07], ["N", 0.3333, 0.6667, 0.07], ["N", 0.3333, 0.1667, 0.07], ["N", 0.5, 0.5, 0.07], ["N", 0.6667, 0.8333, 0.07], ["N", 0.5, 0.0, 0.07], ["N", 0.6667, 0.3333, 0.07], ["N", 0.8333, 0.6667, 0.07], ["N", 0.8333, 0.1667, 0.07], ["Ga", 0.0, 0.5, 0.1123], ["Ga", 0.1667, 0.8333, 0.1123], ["Ga", 0.0, 0.0, 0.1123], ["Ga", 0.1667, 0.3333, 0.1123], ["Ga", 0.3333, 0.6667, 0.1123], ["Ga", 0.3333, 0.1667, 0.1123], ["Ga", 0.5, 0.5, 0.1123], ["Ga", 0.6667, 0.8333, 0.1123], ["Ga", 0.5, 0.0, 0.1123], ["Ga", 0.6667, 0.3333, 0.1123], ["Ga", 0.8333, 0.6667, 0.1123], ["Ga", 0.8333, 0.1667, 0.1123], ["N", 0.1667, 0.6667, 0.1261], ["N", 0.3333, 1.0, 0.1261], ["N", 0.1667, 0.1667, 0.1261], ["N", 0.3333, 0.5, 0.1261], ["N", 0.5, 0.8333, 0.1261], ["N", 0.5, 0.3333, 0.1261], ["N", 0.6667, 0.6667, 0.1261], ["N", 0.8333, 1.0, 0.1261], ["N", 0.6667, 0.1667, 0.1261], ["N", 0.8333, 0.5, 0.1261], ["N", 0.0, 0.8333, 0.1261], ["N", 1.0, 0.3333, 0.1261], ["Ga", 0.1667, 0.6667, 0.1684], ["Ga", 0.3333, 1.0, 0.1684], ["Ga", 0.1667, 0.1667, 0.1684], ["Ga", 0.3333, 0.5, 0.1684], ["Ga", 0.5, 0.8333, 0.1684], ["Ga", 0.5, 0.3333, 0.1684], ["Ga", 0.6667, 0.6667, 0.1684], ["Ga", 0.8333, 1.0, 0.1684], ["Ga", 0.6667, 0.1667, 0.1684], ["Ga", 0.8333, 0.5, 0.1684], ["Ga", 0.0, 0.8333, 0.1684], ["Ga", 1.0, 0.3333, 0.1684], ["N", 0.0, 0.5, 0.1823], ["N", 0.1667, 0.8333, 0.1823], ["N", 0.0, 0.0, 0.1823], ["N", 0.1667, 0.3333, 0.1823], ["N", 0.3333, 0.6667, 0.1823], ["N", 0.3333, 0.1667, 0.1823], ["N", 0.5, 0.5, 0.1823], ["N", 0.6667, 0.8333, 0.1823], ["N", 0.5, 0.0, 0.1823], ["N", 0.6667, 0.3333, 0.1823], ["N", 0.8333, 0.6667, 0.1823], ["N", 0.8333, 0.1667, 0.1823], ["Ga", 0.0, 0.5, 0.2246], ["Ga", 0.1667, 0.8333, 0.2246], ["Ga", 0.0, 0.0, 0.2246], ["Ga", 0.1667, 0.3333, 0.2246], ["Ga", 0.3333, 0.6667, 0.2246], ["Ga", 0.3333, 0.1667, 0.2246], ["Ga", 0.5, 0.5, 0.2246], ["Ga", 0.6667, 0.8333, 0.2246], ["Ga", 0.5, 0.0, 0.2246], ["Ga", 0.6667, 0.3333, 0.2246], ["Ga", 0.8333, 0.6667, 0.2246], ["Ga", 0.8333, 0.1667, 0.2246], ["N", 0.1667, 0.6667, 0.2384], ["N", 0.3333, 1.0, 0.2384], ["N", 0.1667, 0.1667, 0.2384], ["N", 0.3333, 0.5, 0.2384], ["N", 0.5, 0.8333, 0.2384], ["N", 0.5, 0.3333, 0.2384], ["N", 0.6667, 0.6667, 0.2384], ["N", 0.8333, 1.0, 0.2384], ["N", 0.6667, 0.1667, 0.2384], ["N", 0.8333, 0.5, 0.2384], ["N", 0.0, 0.8333, 0.2384], ["N", 1.0, 0.3333, 0.2384], ["H", 0.3333, 1.0, 0.2605], ["H", 0.1667, 0.1667, 0.2605], ["H", 0.3333, 0.5, 0.2605], ["H", 0.5, 0.8333, 0.2605], ["H", 0.6667, 0.6667, 0.2605], ["H", 0.6667, 0.1667, 0.2605], ["H", 0.8333, 0.5, 0.2605], ["H", 0.0, 0.8333, 0.2605], ["H", 1.0, 0.3333, 0.2605], ["O", 0.8067, 0.6398, 0.9619], ["Nb", 0.1705, 0.4646, 0.7886], ["Nb", 0.5606, 0.9977, 0.6892], ["O", 0.3182, 0.6997, 0.9609], ["O", 0.5603, 0.0176, 0.7354], ["O", 0.4464, 0.3249, 0.7022], ["Nb", 0.0053, 0.1576, 0.9312], ["O", 0.0231, 0.4869, 0.6987], ["O", 0.0046, 0.5306, 0.6442], ["O", 0.8162, 0.8344, 0.8504], ["O", 0.7067, 0.5305, 0.912], ["O", 0.0838, 0.0273, 0.8098], ["O", 0.6734, 0.79, 0.9618], ["Nb", 0.4865, 0.2309, 0.6753], ["O", 0.272, 0.6245, 0.8103], ["O", 0.5047, 0.3367, 0.8041], ["O", 0.168, 0.8233, 0.6447], ["O", 0.4994, 0.4998, 0.956], ["Nb", 0.6751, 0.6578, 0.9368], ["O", 0.5636, 0.0307, 0.9608], ["O", 0.5806, 0.5278, 0.7489], ["Zr", 0.9563, 0.0857, 0.7927], ["O", 0.3284, 0.6991, 0.6444], ["Nb", 0.0754, 0.3043, 0.8593], ["O", 0.549, 0.1707, 0.8521], ["O", 0.3891, 0.037, 0.6927], ["O", 0.3382, 0.1742, 0.7586], ["O", 0.7177, 0.3396, 0.9606], ["O", 0.9878, 0.4815, 0.7978], ["Zr", 0.647, 0.3543, 0.8849], ["O", 0.1322, 0.0519, 0.6997], ["O", 0.5364, 0.4362, 0.857], ["Nb", 0.181, 0.9335, 0.6798], ["O", 0.4884, 0.8115, 0.6934], ["O", 0.9863, 0.7912, 0.6856], ["O", 0.2478, 0.9328, 0.9088], ["O", 0.1886, 0.149, 0.9197], ["O", 0.5693, 0.6353, 0.8161], ["O", 0.5961, 0.8016, 0.7512], ["Nb", 0.2601, 0.7713, 0.9312], ["O", 0.3641, 0.5117, 0.7165], ["O", 0.2341, 0.516, 0.6765], ["Nb", 0.1616, 0.4315, 0.7147], ["O", 0.5718, 0.1417, 0.9039], ["O", 0.8493, 0.6482, 0.8167], ["O", 0.1858, 0.8203, 0.7805], ["O", 0.1811, 0.3112, 0.9574], ["O", 0.35, 0.0363, 0.808], ["O", 0.7561, 0.0743, 0.6928], ["Nb", 0.3509, 0.299, 0.9381], ["O", 0.4578, 0.3184, 0.9076], ["Zr", 0.7126, 0.1798, 0.9376], ["Zr", 0.3853, 0.3613, 0.7431], ["Zr", 0.8549, 0.2888, 0.6813], ["O", 0.6504, 0.7895, 0.6487], ["O", 0.1531, 0.514, 0.7512], ["O", 0.0522, 0.2863, 0.8071], ["O", 0.6513, 0.2336, 0.6921], ["O", 0.1121, 0.6326, 0.9136], ["O", 0.0028, 0.5322, 0.9638], ["O", 0.0152, 0.2558, 0.6961], ["O", 0.2034, 0.7807, 0.6965], ["O", 0.8367, 0.8773, 0.7125], ["Nb", 0.8217, 0.7859, 0.6698], ["O", 0.9421, 0.9499, 0.6475], ["O", 0.9341, 0.1197, 0.8551], ["O", 0.8132, 0.3654, 0.9088], ["Zr", 0.4636, 0.6261, 0.6742], ["Nb", 0.1577, 0.6419, 0.668], ["O", 0.1648, 0.2831, 0.7374], ["Nb", 0.5277, 0.1825, 0.8129], ["Nb", 0.6346, 0.9877, 0.7667], ["O", 0.4505, 0.4936, 0.6451], ["O", 0.8897, 0.1888, 0.9612], ["Nb", 0.9509, 0.5494, 0.8302], ["O", 0.9595, 0.76, 0.9179], ["O", 0.3754, 0.1866, 0.9629], ["Nb", 0.0988, 0.9337, 0.9269], ["O", 0.0137, 0.0083, 0.9591], ["O", 0.1719, 0.8534, 0.9593], ["O", 0.8216, 0.0915, 0.9127], ["O", 0.7657, 0.9323, 0.8028], ["O", 0.4686, 0.8789, 0.792], ["O", 0.6027, 0.3305, 0.6443], ["O", 0.6458, 0.9621, 0.8683], ["Zr", 0.8979, 0.5448, 0.9322], ["O", 0.3122, 0.1242, 0.6497], ["O", 0.5368, 0.0165, 0.6488], ["Zr", 0.1876, 0.0057, 0.7771], ["Nb", 0.7625, 0.7525, 0.8117], ["O", 0.6495, 0.1503, 0.7913], ["Nb", 0.4948, 0.978, 0.879], ["Zr", 0.9801, 0.0794, 0.7194], ["O", 0.2671, 0.3777, 0.8455], ["Nb", 0.6877, 0.7147, 0.7379], ["O", 0.0269, 0.4348, 0.8534], ["O", 0.0343, 0.0284, 0.7574], ["O", 0.4216, 0.834, 0.9064], ["O", 0.8355, 0.0906, 0.7558], ["O", 0.8027, 0.6486, 0.6448], ["O", 0.8091, 0.7604, 0.7701], ["Nb", 0.4442, 0.4447, 0.8265], ["O", 0.7838, 0.4357, 0.8523], ["O", 0.6925, 0.776, 0.9045], ["O", 0.1149, 0.715, 0.8362], ["O", 0.647, 0.654, 0.6952], ["Nb", 0.8037, 0.9387, 0.8808], ["O", 0.0831, 0.2967, 0.9005], ["O", 0.9673, 0.9893, 0.9042], ["Nb", 0.2937, 0.8117, 0.8107], ["O", 0.3242, 0.428, 0.7853], ["O", 0.8516, 0.2385, 0.6424], ["O", 0.375, 0.8912, 0.8484]]}, "definitions": "The barrier for holes is the channel's valence edge less the insulator's, and that for electrons is the insulator's conduction edge less the channel's. By our own rule, the glass's valence edge passes over one filled level for every 20 anions, which in oxides usually puts it 0.2 to 0.7 eV under the highest, and with nitrogen can put it further. Its conduction edge passes over up to as many empty levels that are spread over fewer than ten atoms.", "run_times": ["r²SCAN and HSE06 on the channel's crystal (4 atoms): 11 s on 16 vCPUs (Intel Xeon).", "melt, quench and vibrations of the glass with PET-MAD, 6 runs (97 atoms): 950 to 1,126 s each on 4 vCPUs (Intel Xeon).", "r²SCAN relaxation of the glass in the DFT code, 6 runs (97 atoms): 210 to 1,498 s each on 16 vCPUs (AMD EPYC, Intel Xeon).", "levels of the glass in the DFT code, once with HSE06 and twice with dielectric-dependent PBE0, 6 runs (97 atoms): 181 to 534 s each on 16 vCPUs (AMD EPYC, Intel Xeon).", "melt and quench of the insulator on the channel with PET-MAD, 10 runs (281 atoms): 799 to 6,387 s each on 16 vCPUs (AMD EPYC, Intel Xeon).", "r²SCAN relaxation of the stack in the DFT code, 10 runs (371 atoms): 450 to 1,411 s each on 16 vCPUs (AMD EPYC, Intel Xeon)."]}